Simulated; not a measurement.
{"material": "amorphous SiO₂/largely crystalline HfO₂ with an oxide layer of Sm, at 3.6×10¹⁴ cations/cm²", "family": "thinner and thicker dipole layers between amorphous silica and largely crystalline hafnia", "design": {"dopant": "Sm", "codopant": null, "share": 50, "cations": 4}, "added_cations_1e14_per_cm2": {"Sm": 3.63}, "method": "Learned potentials made this structure. NEP89 quenched the two films, and PET-MAD relaxed them, and then, with every mass set to 25 u, melted the middle of the stack at 5000 K, held it at 3200 K for 4.5 ps, cooled it to 1400 K in 9 ps and then to 100 K, and relaxed it. r²SCAN in our DFT code at 500 eV (PAW, Γ point, dipole correction) then relaxed it for up to 12 steps, towards 0.12 eV/Å. Atoms tagged 0 stayed where the potentials put them, and those tagged 2 moved as one body. The undoped stacks' and crystalline oxides' values were calculated beforehand in our DFT code, with the same PAW files. A threshold shift is the vacuum step of a blank, which is the same stack with a layer of HfO₂, less this stack's. The learned potential is poor for open 4f shells, so it melted Y in place of Sm, and only the DFT relaxation tells the two apart. There Sm is trivalent, with its 4f electrons held in the core, so their levels are left out of the gap. The blank's layer has as many cations as this one. What HSE06 adds to the blank is taken from a blank with eight. No cell was tested for whether bonds still join the silica to the hafnia.", "check_against_measurements": "At this dose the method failed its check. With La, Al and Y, mean shifts from the blank were 0.165 V off, where predicting no shift gives 0.166, though the three came out in the measured order. From the stack with no layer, which wasn't the check's zero, they were 0.05 V off. The measured values were interpolated or scaled from other doses, and the other elements and quantities are unchecked at this one. No measured shift was compared for Sm.", "limits": "There is no silicon channel, gate metal or fixed charge, and the layer was put at the interface by hand. The potentials have no explicit long-range electrostatics. PET-MAD's energies favour large dipoles more than r²SCAN's do, so it probably exaggerates differences between layers. The slab's free faces can set its gap. The melt's height is fixed by an assumed volume for each oxide, which the added thickness mostly repeats.", "note": "This is one small glass. Its step scatters from glass to glass by 0.6 to 1.2 V, depending on the layer, so only the mean of many is a prediction. A state's shares are as our DFT code divides it among the atoms, and another division would give other shares.", "caution": "Some of these results are doubtful; see the notes after them.", "zero_of_the_shifts": "The blank only adds HfO₂ to HfO₂, which should shift nothing, yet its vacuum step lies 0.21 ± 0.05 V from that of the stack with no layer, for an unknown cause. So the zero of these shifts is unsure by about that much, and those from the blank were mostly more negative than the measured ones.", "threshold_shift_of_all_cells_V": {"mean": -0.344, "standard_error": 0.074, "cells": 128, "mean_from_the_stack_with_no_layer": -0.13}, "r2SCAN": {"vacuum_step_hafnia_less_silica_eV": -0.941, "slab_gap_eV": 4.5, "highest_filled_state_shares": {"O": 0.95, "Si": 0.01, "Hf": 0.03, "Sm": 0.01}, "lowest_empty_state_shares": {"O": 0.39, "Si": 0.0, "Hf": 0.6, "Sm": 0.01}, "threshold_shift_V": -0.792, "largest_force_left_eV_per_angstrom": 0.076, "dopants": {"Sm": {"effective_coordination_number": 4.73, "oxygen_bond_angstrom": 2.289, "share_of_its_oxygens_on_Si": 0.44, "share_of_its_oxygens_on_Hf": 0.67}}, "Si_O_Si_bridges": 44, "oxygens_on_one_Si": 8, "O_O_bonds": 0}, "structure_from_the_learned_potentials": {"cell_angstrom": [10.5, 10.5, 28.0], "elements": "O O O O Si O O Si Si Si O O Si O O O O Si Si O O O O O Si Si O Si O O O O O Si Si Si O Si Si Si Si O O O O O O Si O O O O O O O O O O Si Si Si O O Si O O Si O O O Si O O O O O Hf O O Hf O O O O Hf O O O O O O O Hf O Hf O Hf O O Hf O O Hf Hf Hf Hf O Hf Hf O O Hf O O Hf O O O O O O Hf Hf O Hf O O O O O Hf Hf Hf O O Hf O Hf O O Hf O O O O Sm O O Sm Sm O O Sm O", "tags": "1011010000011000100100010110010101111111100011011001010111101110100100012111122221221221111122111222111211122112121221212111211212122222122112221111111111", "positions_angstrom": [[1.775, 5.968, 10.592], [8.428, 9.501, 7.412], [1.388, 2.541, 9.496], [9.313, 5.119, 12.604], [6.46, 1.243, 5.936], [8.279, 7.368, 11.803], [7.334, 5.438, 5.653], [0.918, 10.482, 6.45], [5.293, 10.36, 8.181], [8.407, 6.592, 6.111], [3.147, 2.494, 6.019], [6.972, 5.238, 11.129], [7.052, 8.212, 11.201], [2.041, 4.934, 5.989], [6.105, 4.55, 7.903], [6.341, 0.931, 7.528], [5.154, 10.322, 9.759], [0.314, 2.493, 8.263], [7.405, 8.448, 8.108], [1.838, 9.811, 10.203], [0.814, 1.424, 7.173], [8.409, 8.034, 5.281], [5.873, 8.886, 7.719], [4.727, 5.544, 9.694], [0.693, 5.272, 6.857], [5.197, 10.268, 11.36], [5.246, 1.334, 11.788], [3.574, 0.929, 6.064], [9.287, 2.164, 8.656], [5.509, 3.08, 10.053], [3.861, 0.274, 7.54], [3.816, 9.715, 11.96], [2.281, 0.068, 5.552], [0.558, 9.425, 9.27], [2.444, 5.335, 11.954], [8.556, 5.77, 11.39], [7.527, 4.498, 15.009], [0.532, 6.382, 9.617], [9.203, 1.39, 10.105], [7.406, 5.966, 15.612], [2.245, 10.123, 11.743], [7.872, 6.982, 7.603], [10.147, 10.115, 5.502], [5.003, 0.852, 5.266], [6.573, 9.601, 11.898], [0.142, 7.947, 9.703], [0.218, 3.897, 7.522], [6.446, 2.363, 11.246], [2.227, 1.3, 11.815], [9.927, 5.966, 6.086], [1.153, 6.205, 8.085], [5.64, 7.401, 11.305], [7.592, 0.254, 5.276], [1.421, 9.591, 12.982], [3.555, 4.084, 8.03], [7.657, 1.51, 10.557], [1.851, 6.007, 13.242], [6.912, 2.935, 12.668], [1.27, 2.455, 11.12], [6.264, 4.364, 6.271], [5.397, 5.819, 11.121], [9.849, 10.428, 9.771], [9.595, 5.677, 10.064], [4.898, 4.13, 8.943], [10.176, 2.075, 11.272], [6.743, 2.852, 5.821], [3.355, 4.049, 6.404], [4.129, 5.3, 12.058], [0.94, 9.397, 7.654], [4.732, 4.597, 5.716], [8.635, 9.6, 5.803], [7.5, 8.546, 9.694], [4.519, 9.545, 20.919], [8.224, 9.566, 16.972], [1.988, 3.71, 11.879], [5.942, 4.439, 18.342], [9.779, 4.543, 17.431], [7.288, 0.799, 22.678], [1.99, 9.543, 20.712], [0.748, 2.546, 22.301], [7.288, 7.801, 22.69], [8.225, 5.995, 17.112], [7.288, 4.294, 22.684], [4.844, 4.299, 22.727], [4.894, 0.982, 16.384], [4.844, 7.793, 22.729], [4.523, 2.548, 20.913], [8.37, 7.81, 19.023], [8.429, 0.755, 19.012], [8.384, 4.45, 19.168], [3.251, 4.286, 19.151], [2.776, 9.302, 16.763], [5.993, 2.546, 22.307], [9.766, 9.545, 20.921], [4.662, 4.327, 16.605], [3.279, 5.81, 16.981], [7.089, 2.683, 18.537], [4.846, 0.798, 22.729], [7.239, 6.054, 20.729], [5.991, 9.545, 22.31], [0.237, 6.504, 17.884], [2.882, 7.793, 18.958], [9.45, 0.795, 17.203], [0.743, 6.046, 22.303], [2.242, 2.514, 18.529], [1.924, 9.608, 18.527], [0.105, 9.457, 17.768], [3.405, 7.796, 21.198], [5.987, 6.047, 22.31], [0.892, 4.056, 18.451], [0.925, 1.315, 17.468], [8.652, 7.797, 21.212], [3.688, 2.59, 17.158], [7.238, 9.547, 20.725], [7.003, 6.154, 18.753], [4.522, 6.048, 20.91], [10.1, 4.3, 22.732], [8.8, 2.738, 17.42], [2.041, 7.799, 22.676], [5.936, 0.976, 18.457], [9.768, 6.049, 20.917], [2.027, 5.86, 18.58], [6.894, 9.623, 18.494], [3.04, 0.704, 19.094], [3.408, 4.297, 21.195], [5.799, 7.78, 18.672], [6.275, 2.633, 16.542], [1.994, 2.548, 20.712], [5.869, 6.22, 16.141], [2.041, 4.293, 22.669], [7.362, 2.506, 14.685], [3.41, 0.796, 21.196], [8.656, 4.298, 21.21], [10.101, 0.797, 22.73], [9.77, 2.55, 20.918], [0.746, 9.543, 22.302], [0.259, 8.136, 15.421], [8.658, 0.797, 21.207], [2.041, 0.794, 22.666], [4.432, 3.852, 14.767], [9.48, 7.902, 16.925], [1.992, 6.052, 20.716], [10.099, 7.794, 22.734], [7.243, 2.552, 20.723], [8.858, 1.303, 15.296], [1.507, 9.939, 15.095], [8.327, 7.144, 15.029], [5.768, 1.256, 14.567], [10.395, 6.214, 14.117], [4.386, 7.796, 17.026], [10.371, 4.742, 15.64], [3.236, 0.872, 15.025], [3.977, 2.221, 13.532], [5.539, 9.631, 16.809]]}, "structure_after_r2SCAN": {"cell_angstrom": [10.5, 10.5, 28.0], "elements": "O O O O Si O O Si Si Si O O Si O O O O Si Si O O O O O Si Si O Si O O O O O Si Si Si O Si Si Si Si O O O O O O Si O O O O O O O O O O Si Si Si O O Si O O Si O O O Si O O O O O Hf O O Hf O O O O Hf O O O O O O O Hf O Hf O Hf O O Hf O O Hf Hf Hf Hf O Hf Hf O O Hf O O Hf O O O O O O Hf Hf O Hf O O O O O Hf Hf Hf O O Hf O Hf O O Hf O O O O Sm O O Sm Sm O O Sm O", "tags": "1011010000011000100100010110010101111111100011011001010111101110100100012111122221221221111122111222111211122112121221212111211212122222122112221111111111", "positions_angstrom": [[1.675, 5.979, 10.578], [8.428, 9.501, 7.412], [1.37, 2.594, 9.495], [9.232, 5.052, 12.466], [6.46, 1.243, 5.936], [8.245, 7.342, 11.798], [7.334, 5.438, 5.653], [0.918, 10.482, 6.45], [5.293, 10.36, 8.181], [8.407, 6.592, 6.111], [3.147, 2.494, 6.019], [6.88, 5.267, 11.054], [7.014, 8.213, 11.208], [2.041, 4.934, 5.989], [6.105, 4.55, 7.903], [6.341, 0.931, 7.528], [5.128, 10.29, 9.758], [0.314, 2.493, 8.263], [7.405, 8.448, 8.108], [1.84, 9.804, 10.149], [0.814, 1.424, 7.173], [8.409, 8.034, 5.281], [5.873, 8.886, 7.719], [4.675, 5.552, 9.668], [0.693, 5.272, 6.857], [5.144, 10.258, 11.364], [5.225, 1.319, 11.755], [3.574, 0.929, 6.064], [9.287, 2.164, 8.656], [5.458, 3.074, 10.054], [3.861, 0.274, 7.54], [3.74, 9.748, 11.968], [2.281, 0.068, 5.552], [0.533, 9.434, 9.259], [2.314, 5.416, 11.976], [8.472, 5.743, 11.284], [6.969, 4.796, 14.787], [0.467, 6.401, 9.58], [9.171, 1.404, 10.103], [6.76, 6.26, 15.382], [2.173, 10.148, 11.698], [7.872, 6.982, 7.603], [10.147, 10.115, 5.502], [5.003, 0.852, 5.266], [6.526, 9.595, 11.909], [0.08, 7.964, 9.684], [0.218, 3.897, 7.522], [6.396, 2.369, 11.252], [2.144, 1.329, 11.729], [9.927, 5.966, 6.086], [1.153, 6.205, 8.085], [5.586, 7.423, 11.304], [7.592, 0.254, 5.276], [1.21, 9.654, 12.849], [3.555, 4.084, 8.03], [7.635, 1.542, 10.58], [1.668, 6.149, 13.207], [6.743, 3.041, 12.658], [1.198, 2.514, 11.102], [6.264, 4.364, 6.271], [5.305, 5.852, 11.102], [9.837, 10.447, 9.782], [9.508, 5.7, 9.957], [4.898, 4.13, 8.943], [10.122, 2.12, 11.265], [6.743, 2.852, 5.821], [3.355, 4.049, 6.404], [4.007, 5.362, 12.024], [0.94, 9.397, 7.654], [4.732, 4.597, 5.716], [8.635, 9.6, 5.803], [7.485, 8.533, 9.701], [3.751, 9.878, 20.703], [7.512, 9.903, 16.782], [1.899, 3.759, 11.9], [5.198, 4.78, 18.208], [9.07, 4.843, 17.175], [6.52, 1.132, 22.463], [1.222, 9.876, 20.497], [-0.02, 2.879, 22.085], [6.52, 8.134, 22.474], [7.525, 6.301, 16.902], [6.519, 4.627, 22.469], [4.076, 4.632, 22.511], [4.288, 1.343, 16.214], [4.076, 8.126, 22.514], [3.755, 2.881, 20.698], [7.602, 8.144, 18.806], [7.73, 1.171, 18.819], [7.684, 4.71, 18.922], [2.504, 4.625, 18.939], [1.987, 9.717, 16.52], [5.225, 2.879, 22.092], [8.998, 9.878, 20.706], [3.967, 4.639, 16.411], [2.516, 6.084, 16.755], [6.393, 3.026, 18.325], [4.078, 1.131, 22.514], [6.471, 6.387, 20.514], [5.223, 9.878, 22.095], [-0.506, 6.796, 17.63], [2.121, 8.126, 18.699], [8.814, 1.034, 17.086], [-0.026, 6.379, 22.088], [1.564, 2.845, 18.34], [1.196, 9.982, 18.306], [-0.664, 9.724, 17.699], [2.637, 8.129, 20.982], [5.219, 6.38, 22.095], [0.162, 4.34, 18.201], [0.283, 1.53, 17.344], [7.884, 8.13, 20.996], [2.996, 2.903, 16.966], [6.469, 9.88, 20.51], [6.26, 6.482, 18.525], [3.754, 6.381, 20.695], [9.332, 4.633, 22.516], [8.014, 3.027, 16.965], [1.273, 8.132, 22.461], [5.255, 1.308, 18.247], [9.0, 6.382, 20.702], [1.283, 6.187, 18.357], [6.155, 9.908, 18.282], [2.36, 1.041, 18.902], [2.64, 4.63, 20.98], [5.047, 8.081, 18.4], [5.575, 3.068, 16.394], [1.226, 2.881, 20.497], [5.209, 6.475, 15.899], [1.273, 4.626, 22.454], [7.034, 2.76, 14.745], [2.642, 1.129, 20.98], [7.888, 4.631, 20.994], [9.333, 1.13, 22.514], [9.002, 2.883, 20.702], [-0.022, 9.876, 22.087], [-0.423, 8.569, 15.236], [7.89, 1.13, 20.992], [1.273, 1.127, 22.451], [3.82, 4.152, 14.585], [8.768, 8.222, 16.686], [1.224, 6.385, 20.501], [9.331, 8.127, 22.518], [6.475, 2.885, 20.508], [8.61, 1.441, 15.096], [0.736, 10.53, 14.84], [7.68, 7.45, 14.817], [5.455, 1.529, 14.547], [10.058, 6.536, 13.918], [3.603, 8.13, 16.667], [9.805, 5.025, 15.439], [2.78, 1.196, 14.779], [3.738, 2.482, 13.262], [4.847, 9.972, 16.623]]}, "notes_on_the_results": {"known_limit": "Where our DFT code holds a lanthanide's 4f shell in the core, it uses pslibrary's PAW files with an added f projector. That projector was set by agreement with VASP, so a repeat in VASP isn't wholly independent. "}, "run_times": ["melt and quench of 2 cells with the learned potential PET-MAD, 64 runs (154 atoms): 2,962 to 6,970 s each on 4 vCPUs (AMD EPYC).", "r²SCAN relaxation in our DFT code, 128 runs (154 atoms): 125 to 928 s each on 16 vCPUs (AMD EPYC, Intel Xeon).", "HSE06 single point in our DFT code, 4 runs (154 atoms): 391 to 704 s each on 16 vCPUs (AMD EPYC, Intel Xeon)."]}